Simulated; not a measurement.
{"formula": "CoNi2Sn4", "space_group": "R-3m", "property": "plasma frequency and Fermi velocity", "method": {"name": "r²SCAN", "program": "The DFT code and BoltzTraP2 26.3.1", "known_error": "In our tests on 28 metals, its plasma frequencies missed the measured ones by 13% in the median and were mostly too high, most of all in the magnets Fe and FeSn, at 1.7 and 2.6 times the measured."}, "notes": ["BoltzTraP2 interpolated the bands from 1675 irreducible k-points. The sums over the Fermi surface are at 300 K, without spin–orbit coupling, averaged over magnetic domains. The plasma frequency is Drude's, unscreened. All electrons are taken to have one mean free path λ, which isn't calculated. Correlations that make electrons heavier are left out.", "These are the figures of the magnetic order that is given, and can change much with that order.", "The remaining notes are on the crystal's structure and ground state.", "r²SCAN puts the magnetic metals Cr, Fe and Co too low in energy beside many of their compounds, so one that has been made can seem unstable, most of all where that element is among its competing phases. r²SCAN puts grey tin, the reference for Sn, about 0.1 eV per atom too far below white tin, the metal (against the real difference in Mehl et al., arXiv:2010.07168). So a metal's formation energy can be about 0.1 eV too high for each Sn atom, as our fit to measured intermetallics also finds, with a wide scatter. That changes its energy above the hull only where elemental Sn is a competing phase.", "r²SCAN can give a metal moments that are too large, or that the real one lacks, and can choose the wrong order."], "structure": {"cell": {"a": 4.146, "c": 25.939}, "sites": [["Co", "3a", 0, 0, 0], ["Ni", "6c", 0, 0, 0.0942], ["Sn", "6c", 0, 0, 0.2017], ["Sn", "6c", 0, 0, 0.3797]], "relaxed_in": "r²SCAN", "starting_structure": "a calculated one from the Alexandria database"}, "values": {"plasma_frequency_eV": 3.7, "rms_fermi_velocity_1e5_m_per_s": 4.84, "resistivity_times_mean_free_path_1e-16_ohm_m2": 19.4, "lowest_plasma_frequency_eV": 2.1, "highest_plasma_frequency_eV": 4.29, "resistivity_times_mean_free_path_along_best_axis_1e-16_ohm_m2": 14.9, "resistivity_times_mean_free_path_along_worst_axis_1e-16_ohm_m2": 47.6}, "ground_state": {"method": "r²SCAN", "program": "dft", "energy_above_hull_meV_per_atom": 58, "magnetic_order": "antiferromagnetic"}, "notes_on_the_results": {"notes": ["The plasma frequency is 4.29 eV in the ab plane and 2.10 along c, with a root mean square of 3.70. On their own k-mesh, these sums have 0.41 states per eV and atom at the Fermi level.", "The resistivity times λ is 14.9 × 10⁻¹⁶ Ω m² in the ab plane and 47.6 along c, with a harmonic mean of 19.4.", "The remaining notes are on the crystal's structure and ground state.", "Another structure of this formula, one from Alexandria in space group C2/m, lies 12 meV per atom below the crystal."]}, "run_times": {"this_property": ["r²SCAN single point with band energies, 11 runs (14 atoms, 384 k-points, spin-polarised): from 41 s (bands at 82 k-points) to 97 s (bands at 320 k-points) on 16 vCPUs (AMD EPYC), summing to 13 min.", "BoltzTraP2, band interpolation and Boltzmann transport, 4 runs (14 atoms, 16 bands): from 4 s (82 irreducible k-points) to 15 s (1,675 irreducible k-points) on 4 vCPUs (AMD EPYC), summing to 31 s.", "Together these used 3.6 vCPU-hours."]}}